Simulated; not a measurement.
{"formula": "ErYO2(OH)2", "space_group": "Pm", "property": "orbital make-up of the electronic states", "method": {"name": "r²SCAN, with Löwdin's projections of the states", "program": "our DFT code", "known_error": "In our tests on 61 crystals, our DFT code and VASP agreed within 0.05 eV on a centre and 1 point on a share nine times in ten, but another choice of orbitals often changes a share by 10 to 60% of itself, and typically moves a centre by 0.1 eV, or by 0.3 for an early metal's d and 0.7 for a metal's p."}, "notes": ["Our DFT code projects the states on free atoms' orbitals, made orthogonal by Löwdin's method, and our own script averages over energy, so counts and shares are approximate.", "A shell's centre is the mean energy of the middle 80% of its filled states, over all its element's atoms, and its marks are the means around their 10% and 90% points. Its count includes its share of the bonds, so a formally empty shell has one too.", "What a shell has below the lowest energy that is counted, as in the 2s bands of N, O and F, is left out, so its count can be short.", "Energies are from the valence-band top, and states are counted down to −12 eV. A shell may have gaps between its marks, so its centre is a mean and needn't be a level. Weight in a distant band can pull a mark far out, and the centre too.", "The shares of the highest filled and the lowest empty state are means over any states that are degenerate with them. Those within 0.3 eV can differ, since a flatter band nearby can outweigh that state.", "The d shells of Er and Y are wide enough to take in part of the neighbours' states, so their weight in the filled states can be too high.", "The remaining notes are on the crystal's structure and ground state.", "Er is calculated as trivalent, with its 4f electrons held in the core, so their moment and levels are left out. Its PAW file is pslibrary's, regenerated with an added f projector that was set by agreement with VASP.", "The gap in r²SCAN is usually too narrow, but the 4f levels that are left out, above all Pr's and Tb's, can really lie inside a wide gap, and make the real one narrower still."], "caution": "Some of these results are doubtful; see the notes after them.", "structure": {"cell": {"a": 4.28, "b": 3.608, "c": 5.923, "beta": 109.04}, "sites": [["Er", "1a", 0, 0, 0], ["Y", "1b", 0.3354, 0.5, 0.6222], ["O", "1a", 0.4149, 0, 0.3697], ["O", "1a", 0.4355, 0, 0.8658], ["O", "1b", 0.9028, 0.5, 0.763], ["O", "1b", 0.9151, 0.5, 0.246], ["H", "1a", 0.6443, 0, 0.3813], ["H", "1b", 0.6824, 0.5, 0.2241]], "relaxed_in": "r²SCAN", "starting_structure": "a calculated one from the Open Quantum Materials Database"}, "values": {"filled_shells": {"Er 5d": {"electrons_per_atom": 1.2, "centre_eV": -2.34, "lower_mark_eV": -4.7, "upper_mark_eV": -1.1}, "Y 4d": {"electrons_per_atom": 1.2, "centre_eV": -2.3, "lower_mark_eV": -4.6, "upper_mark_eV": -1.0}, "O 2p": {"electrons_per_atom": 5.0, "centre_eV": -2.12, "lower_mark_eV": -5.2, "upper_mark_eV": -0.6}, "H 1s": {"electrons_per_atom": 0.3, "centre_eV": -5.87, "lower_mark_eV": -6.4, "upper_mark_eV": -4.4}}, "shares_within_0.3_eV_of_the_valence_band_top_percent": {"O 2p": 94, "Y 4d": 2, "Er 5d": 2, "the rest": 3}, "shares_within_0.3_eV_of_the_conduction_band_bottom_percent": {"H 1s": 18, "O 2p": 6, "Y 4d": 5, "Er 5d": 4, "the rest": 67}, "shares_of_the_highest_filled_state_percent": {"O 2p": 95, "Y 4d": 2, "Er 5d": 1, "the rest": 2}, "shares_of_the_lowest_empty_state_percent": {"H 1s": 19, "O 2p": 4, "Er 5d": 1, "Y 4d": 1, "the rest": 75}}, "ground_state": {"method": "r²SCAN", "program": "our DFT code", "energy_above_hull_meV_per_atom": 1, "magnetic_order_without_4f_moments": "none"}, "notes_on_the_results": {"notes": ["The rest of the states lies in shells that aren't named, such as most elements' outer s, or in no orbital, as between the atoms. At the conduction-band bottom it is so large that the named shells are a poor description. Most metals' empty p shells aren't projected on, so their neighbours' counts and shares take in part of that weight."]}, "run_times": {"this_property": ["Our DFT code, r²SCAN single point with density of states (8 atoms, 210 k-points, 2,100-point k-mesh for the density of states): 28 s on 16 vCPUs (Intel Xeon)."]}}